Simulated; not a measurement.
{"formula": "CuFeO2", "space_group": "P6_3/mmc", "property": "refractive index and optical absorption", "method": {"name": "r²SCAN+U by independent particles, moved to HSE06's gap, without excitons, local fields, phonons or spin–orbit coupling", "program": "dft", "known_error": "We have no test on magnets, and in our tests on 54 other crystals with direct gaps over 1.2 eV, it missed the refractive index measured below the gap by 3% on average."}, "notes": ["In a magnet one shift for all transitions is crude, and those within an ion's own shell, which colour many such crystals, are missing. Its magnetic order, with its orbitals, has less symmetry than the given structure, and so adds to any difference between polarisations. Domains, or warmth, would average that part out.", "The onsets share the error of HSE06's gap. In our tests on 44 magnetic insulators of 3d metals, HSE06 missed the measured gap, mostly an edge of absorption, by 0.7 eV on average, and was usually too wide.", "The remaining notes are on the crystal's structure and ground state.", "r²SCAN binds monovalent Cu in oxides too weakly against divalent Cu and the metal, by about 0.1 eV for each Cu atom in our test against measurement. So it makes Cu₂O unstable against CuO and Cu, though the real one is stable.", "In our tests on oxides, the gap in r²SCAN with a U missed measured ones by 0.5 eV on average, and was about as often too wide as too narrow.", "r²SCAN+U can choose the wrong magnetic order, or give one to a crystal that really has none."], "caution": "Some of these results are doubtful; see the notes after them.", "values": {"refractive_index_at_long_wavelengths": 2.58, "electronic_permittivity": 6.64, "refractive_index_at_589_nm": 3.6, "refractive_index_at_589_nm_by_polarisation": {"across c": 3.66, "along c": 3.49}, "birefringence_at_long_wavelengths": 0.108, "birefringence_at_589_nm": 0.364, "abbe_number": null, "onset_of_direct_absorption_at_1_per_μm_eV": 1.98, "onset_above_band_gap_eV": 0.15, "onset_of_direct_absorption_at_10_per_μm_eV": 2.11, "direct_absorption_at_589_nm_per_μm": 7.8, "efficiency_of_an_ideal_solar_cell_0.5_μm_thick_by_direct_absorption_percent": 21.0}, "structure": {"cell": {"a": 3.04, "c": 11.422}, "sites": [["Cu", "2c", "1/3", "2/3", 0.25], ["Fe", "2a", 0, 0, 0], ["O", "4f", "1/3", "2/3", 0.0901]], "relaxed_in": "r²SCAN+U (U = 2.5 eV on Fe)", "starting_structure": "a measured one from the Crystallography Open Database"}, "ground_state": {"method": "r²SCAN+U", "program": "dft", "energy_above_hull_meV_per_atom": 12, "magnetic_order": "antiferromagnetic"}, "notes_on_the_results": {"notes": ["Every transition is moved up by 0.86 eV, which makes the least direct gap 1.97 eV, as in HSE06. The band gap in HSE06 is 1.83 eV, and without phonons nothing is absorbed between the two.", "The transition across r²SCAN+U's least direct gap is weak: its Kane energy 2|p|²/m is 0.06 eV, as a mean over polarisations (0.09 across c and 0.00 along c). The first transition at that point whose mean Kane energy is 1 eV or more lies 2.46 eV higher.", "Some polarisation reaches 1 per μm at 1.97 eV, and at 2.07 eV all of them do, a spread of 0.10 eV. By axis, it is first reached at 1.98 eV across c and 1.99 eV along c.", "Up to 9 eV, the mean ε₂, smoothed, has 6 peaks, of which the lowest in energy and the most prominent are 4.3 at 2.2 eV, 5.5 at 3.3 eV, 7.6 at 4.2 eV and 7.6 at 5.6 eV.", "Light of 589 nm lies above the direct gap, so the index there is the real part of a complex one, which we haven't tested and which can change fast with the wavelength. The mean index doesn't rise from 656 nm to 486, where it is 3.03 and 2.92, so it has no Abbe number.", "Sunlight (AM1.5G) offers 18.8 mA/cm² above the band gap of 1.83 eV, of which a film 500 nm thick on a mirror, with no reflection at its front, absorbs 14.9 by direct transitions. With only the radiative loss of a perfect absorber with that gap, a film's efficiency would be 21.0%.", "The order of its spins splits polarisations that the given structure makes alike, so the spread of the onsets is unsure, and the birefringence may owe something to that order.", "The remaining notes are on the crystal's structure and ground state.", "In its magnetic order, a distortion strains the crystal by up to 0.2%, which is averaged out in the structure that is given."]}, "run_times": {"this_property": ["HSE06 single point with band energies (32 atoms, 24 k-points, bands at 4 k-points, spin-polarised): 96 s on 32 vCPUs (AMD EPYC).", "r²SCAN+U single point with independent-particle optics, 2 runs (32 atoms, 144 k-points, spin-polarised): 68 s (1 k-point for the optics, 80 empty bands) and 70 min (125 empty bands) on 16 vCPUs (AMD EPYC).", "Together these used 20 vCPU-hours."]}}